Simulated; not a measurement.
{"material": "amorphous Pr₂Zr₂O₇ on GaN", "family": "amorphous insulators on GaN and silicon carbide", "design": {"channel": "GaN", "host": "Zr", "guest": "Pr", "share": 0.5, "nitrogen": 0}, "what": "one cell of amorphous Pr₂Zr₂O₇", "formula": "Pr18Zr18O63", "method": "Quenched from the melt with the learned potential PET-MAD, which also gave the vibrations, and relaxed with its cell in r²SCAN (our DFT code). The gap with vibrations is from one snapshot, so its difference from the gap at rest is noisy. A gap is at Γ. It passes over one filled level for every 20 anions, and up to as many empty ones that are spread over fewer than ten atoms. The optical permittivity is from r²SCAN in VASP.", "check_against_measurements": {"summary": "Barriers for holes were compared with 18 photoemission values from three groups, mostly of simple oxides on GaN. A change of insulator within one group's values was 0.63 eV off, against 1.03 eV for predicting no change, but among the metal oxides alone it was hardly better than predicting no change. Barriers for electrons failed the same check (1.6 eV off, no better than no change), and oxynitrides, the interface's own dipole and the other properties are unchecked.", "properties": {"barrier for holes": {"bar": "missed, with an error in a change of 0.63 eV, where 0.5 was allowed and predicting no change gives 1.03", "least_change_taken_as_resolved": "0.65 eV"}}, "failed": {"barrier for electrons": "an error in a change of 1.63 eV, against a bar of 0.50 and 1.60 for predicting no change"}}, "known_limit": "Against 12 measured cases on GaN and SiC, ten of this method's conduction edges were within about 0.8 eV, as often high as low. MgO's was about 3 eV too low, and that of an oxide of Al and Ti 1.5 eV too high. So a change in the barrier for electrons between insulators was no better than predicting none. Where our DFT code holds a lanthanide's 4f shell in the core, it uses pslibrary's PAW files with an added f projector. That projector was set by agreement with VASP, so a repeat in VASP isn't wholly independent.", "caveats": ["The learned potential treated Pr as La. DFT has Pr with its 4f shell in the core, so the edges leave out any 4f levels.", "By our own rule, a cell is partly crystallised if its cations' strongest Bragg peak is over half a perfect crystal's. Glassy ones have 0.15 to 0.4 of it, and some lie between.", "The hybrid's gaps of these glasses can miss those of real films by about 2 eV either way. Silica's is 9.9 eV against a measured 8.9 (Afanas'ev and Stesmans, 2000), and MgO's barriers on GaN are 2.3 eV for holes and 0.1 for electrons, against a measured 1.2 and 2.8 (Supardan and colleagues, 2019)."], "quench_ps": 14.4, "partly_crystallised": false, "density_g_cm3": 6.095, "optical_permittivity_zz": 4.376, "gap_ev": {"r2scan": 4.132, "hse06": 5.159, "dielectric_dependent_pbe0": 5.718, "dielectric_dependent_pbe0_with_vibrations": 5.615}, "cations": {"Pr": {"anions_around": 7.167, "median_bond_angstrom": 2.469}, "Zr": {"anions_around": 6.556, "median_bond_angstrom": 2.144}}, "largest_force_left_ev_angstrom": 0.025, "structure_from_learned_potential": {"lattice_angstrom": [[11.223, 0.0, 0.0], [0.0, 11.223, 0.0], [0.0, 0.0, 11.223]], "sites_fractional": [["Pr", 0.9868, 0.1863, 0.5796], ["O", 0.6975, 0.1562, 0.5222], ["O", 0.1719, 0.5064, 0.2743], ["Zr", 0.4759, 0.4382, 0.7269], ["Pr", 0.2656, 0.3795, 0.4268], ["Zr", 0.7297, 0.6867, 0.6285], ["Zr", 0.5664, 0.8475, 0.4137], ["Pr", 0.1916, 0.3713, 0.0924], ["O", 0.5203, 0.726, 0.2755], ["O", 0.7198, 0.8692, 0.3088], ["O", 0.4778, 0.7386, 0.903], ["Zr", 0.0098, 0.5787, 0.2864], ["O", 0.4584, 0.6071, 0.0765], ["O", 0.6107, 0.5364, 0.6219], ["O", 0.1727, 0.0238, 0.1352], ["Zr", 0.3419, 0.6139, 0.9078], ["Zr", 0.1697, 0.883, 0.2679], ["O", 0.0023, 0.5096, 0.0809], ["Pr", 0.7198, 0.0834, 0.317], ["Zr", 0.1887, 0.3687, 0.7767], ["O", 0.9084, 0.7328, 0.9543], ["O", 0.8522, 0.1459, 0.7577], ["O", 0.1998, 0.241, 0.9106], ["O", 0.9456, 0.5984, 0.4453], ["Zr", 0.8613, 0.3776, 0.1087], ["Pr", 0.759, 0.3602, 0.3993], ["O", 0.3759, 0.5911, 0.727], ["O", 0.4695, 0.3974, 0.5177], ["Zr", 0.6975, 0.657, 0.2397], ["Pr", 0.8953, 0.8236, 0.4321], ["Pr", 0.4039, 0.1576, 0.846], ["O", 0.7417, 0.2654, 0.1848], ["O", 0.7353, 0.525, 0.1035], ["O", 0.8106, 0.2999, 0.9536], ["Pr", 0.6815, 0.1251, 0.0042], ["Pr", 0.5007, 0.849, 0.0822], ["O", 0.6953, 0.6635, 0.4371], ["Pr", 0.544, 0.4126, 0.0838], ["O", 0.4818, 0.2208, 0.035], ["O", 0.6106, 0.501, 0.3067], ["Pr", 0.9957, 0.1587, 0.9133], ["O", 0.1608, 0.0763, 0.6363], ["O", 0.2828, 0.87, 0.6282], ["O", 0.5645, 0.2392, 0.3484], ["O", 0.1273, 0.7341, 0.3568], ["Zr", 0.8896, 0.846, 0.1049], ["Zr", 0.3363, 0.6067, 0.2099], ["O", 0.3742, 0.4246, 0.2043], ["O", 0.8789, 0.7038, 0.236], ["O", 0.3582, 0.9615, 0.931], ["O", 0.152, 0.0348, 0.383], ["O", 0.977, 0.9418, 0.2553], ["Zr", 0.2026, 0.9061, 0.994], ["O", 0.4739, 0.7365, 0.5349], ["O", 0.8107, 0.5646, 0.7518], ["Zr", 0.5187, 0.2042, 0.5335], ["Pr", 0.9957, 0.5409, 0.6343], ["O", 0.5199, 0.0155, 0.4026], ["O", 0.2048, 0.7499, 0.8908], ["O", 0.1246, 0.5305, 0.8417], ["O", 0.9298, 0.9806, 0.5766], ["O", 0.5764, 0.0312, 0.1593], ["O", 0.313, 0.8774, 0.3968], ["O", 0.906, 0.4309, 0.2809], ["O", 0.5742, 0.2712, 0.7048], ["O", 0.5873, 0.0243, 0.8507], ["Zr", 0.2867, 0.0286, 0.524], ["O", 0.1962, 0.2462, 0.2625], ["Pr", 0.4638, 0.8566, 0.7423], ["Pr", 0.7658, 0.353, 0.7544], ["O", 0.14, 0.6913, 0.602], ["Pr", 0.7034, 0.6439, 0.9173], ["O", 0.4419, 0.0619, 0.6345], ["Pr", 0.0726, 0.8746, 0.6978], ["O", 0.0181, 0.312, 0.7704], ["O", 0.344, 0.3074, 0.7033], ["O", 0.8645, 0.3677, 0.5704], ["Zr", 0.2761, 0.7311, 0.5032], ["O", 0.0747, 0.7933, 0.1001], ["O", 0.1436, 0.391, 0.5885], ["Zr", 0.0646, 0.643, 0.975], ["O", 0.0812, 0.9691, 0.8831], ["O", 0.3501, 0.1842, 0.449], ["O", 0.8983, 0.7464, 0.6302], ["O", 0.3546, 0.4327, 0.9022], ["O", 0.35, 0.5878, 0.4036], ["O", 0.8509, 0.0074, 0.0428], ["O", 0.7029, 0.772, 0.089], ["Pr", 0.4179, 0.1468, 0.2428], ["O", 0.5945, 0.4624, 0.8674], ["O", 0.6667, 0.7833, 0.7604], ["Pr", 0.7284, 0.0105, 0.6836], ["O", 0.0045, 0.2492, 0.1112], ["O", 0.2281, 0.5866, 0.0612], ["Zr", 0.0536, 0.1334, 0.2547], ["O", 0.9223, 0.183, 0.3657], ["O", 0.6916, 0.8649, 0.5432], ["Zr", 0.5284, 0.5636, 0.4585], ["O", 0.3036, 0.8099, 0.1541]]}, "structure_after_r2scan": {"lattice_angstrom": [[10.967, 0.119, -0.137], [0.119, 11.453, -0.238], [-0.137, -0.238, 11.258]], "sites_fractional": [["Pr", 0.9799, 0.1761, 0.5649], ["O", 0.7131, 0.1435, 0.5064], ["O", 0.17, 0.4913, 0.2792], ["Zr", 0.493, 0.4283, 0.7139], ["Pr", 0.2766, 0.3811, 0.425], ["Zr", 0.7317, 0.6928, 0.6411], ["Zr", 0.5555, 0.8496, 0.4202], ["Pr", 0.1938, 0.3826, 0.0886], ["O", 0.5056, 0.7173, 0.2901], ["O", 0.7072, 0.8585, 0.3138], ["O", 0.4704, 0.7277, 0.8949], ["Zr", 0.0109, 0.5728, 0.2837], ["O", 0.4532, 0.616, 0.0826], ["O", 0.6096, 0.5473, 0.6301], ["O", 0.1405, 0.0253, 0.1331], ["Zr", 0.3329, 0.609, 0.9168], ["Zr", 0.1621, 0.888, 0.2692], ["O", 0.9979, 0.5097, 0.0769], ["Pr", 0.7252, 0.0634, 0.3011], ["Zr", 0.203, 0.3804, 0.7747], ["O", 0.8902, 0.7282, 0.9663], ["O", 0.8673, 0.15, 0.7418], ["O", 0.207, 0.2464, 0.904], ["O", 0.9617, 0.6075, 0.4437], ["Zr", 0.8571, 0.3798, 0.1016], ["Pr", 0.7592, 0.3458, 0.3856], ["O", 0.3539, 0.5427, 0.7434], ["O", 0.4846, 0.3934, 0.5144], ["Zr", 0.6882, 0.6501, 0.2409], ["Pr", 0.8813, 0.8106, 0.4402], ["Pr", 0.3975, 0.1523, 0.8492], ["O", 0.7321, 0.2744, 0.1691], ["O", 0.7264, 0.5217, 0.0981], ["O", 0.8175, 0.2892, 0.946], ["Pr", 0.6822, 0.1271, 0.0069], ["Pr", 0.4931, 0.8454, 0.0779], ["O", 0.6977, 0.6645, 0.4446], ["Pr", 0.5352, 0.4139, 0.0784], ["O", 0.4818, 0.2187, 0.033], ["O", 0.6156, 0.4975, 0.3096], ["Pr", 0.0104, 0.175, 0.8989], ["O", 0.1628, 0.0866, 0.6374], ["O", 0.2829, 0.8798, 0.6294], ["O", 0.5711, 0.2329, 0.3422], ["O", 0.1687, 0.7188, 0.3283], ["Zr", 0.8767, 0.8372, 0.1226], ["Zr", 0.3316, 0.6083, 0.2233], ["O", 0.3775, 0.4359, 0.2094], ["O", 0.8707, 0.6945, 0.2392], ["O", 0.35, 0.9595, 0.9245], ["O", 0.1553, 0.0487, 0.376], ["O", 0.9714, 0.9094, 0.2814], ["Zr", 0.1911, 0.9071, 0.9926], ["O", 0.4723, 0.7376, 0.545], ["O", 0.819, 0.5665, 0.7557], ["Zr", 0.5296, 0.1983, 0.5222], ["Pr", 0.0031, 0.5435, 0.6319], ["O", 0.5212, 0.016, 0.3922], ["O", 0.1944, 0.7503, 0.8964], ["O", 0.1255, 0.5365, 0.8466], ["O", 0.9304, 0.9741, 0.568], ["O", 0.5697, 0.0254, 0.148], ["O", 0.3133, 0.8839, 0.4042], ["O", 0.9032, 0.4326, 0.2758], ["O", 0.6026, 0.2668, 0.6861], ["O", 0.5887, 0.0285, 0.845], ["Zr", 0.2894, 0.0344, 0.5245], ["O", 0.213, 0.2487, 0.2523], ["Pr", 0.4662, 0.8645, 0.7493], ["Pr", 0.7878, 0.3584, 0.7517], ["O", 0.1426, 0.7003, 0.5949], ["Pr", 0.6925, 0.6393, 0.9187], ["O", 0.4583, 0.0589, 0.626], ["Pr", 0.0735, 0.8818, 0.6937], ["O", 0.0246, 0.328, 0.7627], ["O", 0.3624, 0.3007, 0.7158], ["O", 0.8702, 0.3692, 0.5611], ["Zr", 0.2785, 0.7357, 0.4988], ["O", 0.0662, 0.8008, 0.0976], ["O", 0.164, 0.405, 0.5922], ["Zr", 0.0542, 0.6464, 0.9782], ["O", 0.0678, 0.9757, 0.881], ["O", 0.3527, 0.1857, 0.4506], ["O", 0.903, 0.7466, 0.6423], ["O", 0.3421, 0.4338, 0.9433], ["O", 0.3526, 0.5804, 0.4164], ["O", 0.825, 0.0024, 0.0986], ["O", 0.6891, 0.7616, 0.0969], ["Pr", 0.4187, 0.1438, 0.238], ["O", 0.5975, 0.4535, 0.8645], ["O", 0.6672, 0.7856, 0.7736], ["Pr", 0.7214, 0.0284, 0.6756], ["O", 0.0102, 0.2575, 0.1029], ["O", 0.2176, 0.601, 0.0758], ["Zr", 0.0646, 0.1506, 0.2436], ["O", 0.9189, 0.1826, 0.3506], ["O", 0.6834, 0.864, 0.5541], ["Zr", 0.5353, 0.565, 0.4622], ["O", 0.3001, 0.8478, 0.1497]]}, "run_times": ["r²SCAN and HSE06 on the channel's crystal in our DFT code (4 atoms): 11 s on 16 vCPUs (Intel Xeon).", "melt, quench and vibrations of the glass with PET-MAD, 6 runs (99 atoms): 1,091 to 2,233 s each on 4 vCPUs (AMD EPYC, Intel Xeon).", "r²SCAN relaxation of the glass in our DFT code, 6 runs (99 atoms): 152 to 2,165 s each on 16 vCPUs (AMD EPYC, Intel Xeon).", "levels of the glass in our DFT code, once with HSE06 and twice with dielectric-dependent PBE0, 6 runs (99 atoms): 219 to 411 s each on 16 vCPUs (AMD EPYC, Intel Xeon).", "melt and quench of the insulator on the channel with PET-MAD, 10 runs (276 atoms): 781 to 1,688 s each on 16 vCPUs (AMD EPYC, Intel Xeon).", "r²SCAN relaxation of the stack in our DFT code, 10 runs (366 atoms): 425 to 1,425 s each on 16 vCPUs (Intel Xeon)."]}